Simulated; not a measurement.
{"property": "adsorption energy", "adsorbate": "CO2", "adsorbate_name": "carbon dioxide", "adsorbate_formula": "CO2", "surface": "bare Pd(111)", "series": ["Adsorption of oxidants on bare Pd(111), changing the oxidant", "Adsorption of CO2 on the close-packed faces of bare metals, changing the metal"], "definition": "The energy of the slab with one adsorbate, less those of the relaxed clean slab and the free adsorbate, so that a negative one means binding. It has no zero-point, thermal or spin–orbit term.", "method": "Plane-wave PAW DFT, with a dipole correction and Gaussian smearing of 0.2 eV, extrapolated to none. r²SCAN+rVV10 relaxed the slabs at a cutoff of 570 eV with a shifted 2×2 mesh, and their energies are single points with a shifted 3×3 mesh. rev-vdW-DF2 and vdW-DF2 each relaxed the lowest structure and its references again, with no search of its own (so a looser form may be lower in it) and with the slab scaled to its own lattice, at 510 eV (570 for vdW-DF2). The free adsorbate is in a box, at Γ with 0.01 eV of smearing. The DFT code's cutoffs are the middle of a smooth edge, and its single points have its search for lower electronic states. The slab's runs have no spin, though r²SCAN+rVV10 would lower the clean one's free energy at this smearing by 0.43 eV by making it magnetic, which is probably an artefact.", "slab": "The slab was cut from the bulk crystal, with 4 atomic layers. The lowest 2 are held at the bulk's places. Its cell has 64 Pd, and one adsorbate on one side, which is 0.95 per nm².", "search": "The learned potential PET-MAD with D3 and another learned potential proposed poses from 208 starts and 24 further moves. DFT took a few steps in 10 trials, and went on to relax 4. The search was for the whole molecule, and didn't look for its reactions, whose products may lie much lower. Starts were put in contact, so a barrier may lie between the gas and a structure here.", "known_errors": "Against 16 measured energies of NH₃ and small organic molecules on Cu, Ag, Au and Pt, r²SCAN+rVV10 failed our check. It missed them by 0.22 eV on average (31% of their mean), always binding too strongly, and changes between like cases by 0.22 eV (42%). The other methods' errors in the energies were 11% in rev-vdW-DF2, 34% in vdW-DF2 and 55% in RPBE (4 cases). Against the RPA on its own structures, on Cu, Ru, Mo and TiN, r²SCAN+rVV10 bound molecules more strongly by 0.42 eV on average (44%, in 38 cases), and atoms and radicals by 0.45 eV (12%, in 17). rev-vdW-DF2 did so by 21% and 13%. In 70 random cases, two searches that were at least as thorough as this one differed by over 0.05 eV in five (by up to 1.2 eV, or about 50%), and in a sixth only one of them found a minimum with the molecule whole. So a lower structure is missed in a few per cent or more. In 25 cases, 1.3 to 2 times the area moved the energy by 0.02 eV on average (1%), and 0.19 at most. On ten metallic faces two more held layers moved CO's and O's energies by 0.06 eV on average (2%), and by 0.13 at most.", "adsorption_energy_eV": {"r²SCAN+rVV10": -0.29, "rev-vdW-DF2": -0.18, "vdW-DF2": -0.18}, "agreement": "The 3 functionals agree on the sign. They span 0.11 eV, or 38% of r²SCAN+rVV10's value.", "in_r²SCAN+rVV10": {"geometry": {"about": "A bond here is a distance within 0.4 Å of the sum of two covalent radii, or 0.3 Å with H.", "binding": "No atom of it is within bonding distance of the surface, and it has no ordinary hydrogen bond.", "pair_that_comes_nearest_to_a_bond_ang": {"adsorbate O to surface Pd": 2.96}, "height_of_its_lowest_C_over_the_outermost_Pd_ang": 2.95, "its_most_changed_bonds_free_and_adsorbed_ang": {"C–O": [[1.16, 1.162], [1.16, 1.162]]}, "largest_move_in_the_slab_but_for_H_ang": {"Pd": 0.01}, "shortest_distance_to_its_periodic_images_ang": 8.68}, "parts_of_the_energy_eV": {"straining_the_slab": 0.0, "straining_the_adsorbate": 0.0, "joining_the_two_in_those_shapes": -0.29}, "rVV10's_term_within_the_whole_eV": -0.17, "bader_charges_e": {"net_on_the_adsorbate's_atoms": -0.04}, "dipole_of_the_free_adsorbate_debye": 0.0, "work_function_clean_and_covered_eV": [5.33, 5.19], "d_band_centre_of_the_clean_site_from_the_fermi_level_eV": {"Pd": -1.82}, "vibrations": {"about": "Harmonic and unscaled. The slab is fixed. Modes against the surface are rough, and those under 100 cm⁻¹ aren't listed.", "free_per_cm": [2416, 1361, 668, 668], "adsorbed_per_cm": [2376, 1348, 643, 613], "change_of_zero_point_energy_on_adsorption_eV": 0.0}, "other_relaxed_structures": [{"binding": "Its C is bonded to 1 Pd of the surface; 1 of its O is bonded to 1 Pd of the surface.", "closest_bonds": ["adsorbate C (which had bonds to 2 O) to surface Pd, 2.07 Å", "adsorbate O (which had bonds to 1 C) to surface Pd, 2.18 Å"], "energy_from_the_same_zero_eV": -0.14}], "structure": {"about": "In Å, from the slab's nearest atom, with z along the outward normal.", "cell_ang": [[11.004, 0.0, 0.0], [-5.502, 9.529, 0.0], [0.0, 0.0, 24.0]], "adsorbate": ["O -0.07 -0.19 2.95", "C -0.66 -1.20 2.95", "O -1.24 -2.20 2.96"], "nearest_atoms_of_the_slab": ["Pd 0.00 0.00 0.00", "Pd -1.38 -2.39 0.00", "Pd 1.38 -2.39 0.00", "Pd -2.76 -0.01 0.00", "Pd 2.75 -0.01 0.00", "Pd 0.00 -4.77 0.00", "Pd -1.38 2.38 0.00", "Pd -4.13 -2.39 0.00", "Pd 1.37 2.38 0.00", "Pd -2.76 -4.77 0.00"]}}, "as_the_other_functionals_relaxed_it": {"rev-vdW-DF2": {"lattice_longer_by_percent": 0.6, "distance_from_its_O_to_Pd_ang": 3.18}, "vdW-DF2": {"lattice_longer_by_percent": 5.1, "distance_from_its_O_to_Pd_ang": 3.33}}, "orbital_levels_from_the_vacuum_eV": {"about": "An empty level within 1.2 eV of the vacuum is left out.", "r²SCAN+rVV10": {"free_adsorbate": {"highest_filled": -9.39}}}, "runs_below": "They are those on the slab with its adsorbate, and any that ran out of memory. The references' had like inputs, and are left out with their warnings. The first steps were stopped after six on purpose, which the DFT code can call a failure.", "run_times": ["relaxations with a learned potential, and not DFT (67 atoms): 6 s on one shared H100.", "search for poses with the learned potential PET-MAD-S 1.6.0 and D3 (67 atoms): 556 s on 16 vCPUs (Intel Xeon).", "r²SCAN+rVV10 first steps from several poses in the DFT code, 3 runs (67 atoms): 585 to 1,230 s each on 8 vCPUs (Intel Xeon).", "r²SCAN+rVV10 relaxation, 2 runs (67 atoms): 263 to 297 s each on 8 vCPUs (AMD EPYC).", "r²SCAN+rVV10 forces at displaced structures, for vibrations, in the DFT code (67 atoms): 948 s on 8 vCPUs (AMD EPYC).", "r²SCAN+rVV10 single point, 2 runs (67 atoms): 530 to 960 s each on 8 vCPUs (Intel Xeon).", "rev-vdW-DF2 relaxation (67 atoms): 300 s on 8 vCPUs (AMD EPYC).", "rev-vdW-DF2 single point (67 atoms): 84 s on 8 vCPUs (AMD EPYC).", "vdW-DF2 relaxation (67 atoms): 289 s on 8 vCPUs (AMD EPYC).", "vdW-DF2 single point (67 atoms): 93 s on 8 vCPUs (AMD EPYC)."]}